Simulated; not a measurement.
{"formula": "Er4Ni2InGe4", "space_group": "C2/m", "property": "optical response and colour of a metal", "method": {"name": "r²SCAN", "program": "our DFT code", "known_error": "In our tests on 21 metals, its reflectance near 633 nm missed the measured one by 4 percentage points in the median, but by 19 to 28 in copper, TiN and AuAl₂, and in an earlier test by 38 in VN."}, "notes": ["The spectrum is that of independent particles, without local fields or spin–orbit coupling. The free electrons' damping isn't calculated, but taken as 0.1 eV. The transitions between bands are smeared by 0.1 eV, and their lifetimes, which would smooth peaks and dips, are left out.", "A reflectance is a flat surface's at normal incidence, and the colour is that of its mirror reflection in daylight. They and ε are means over polarisations. The film is free-standing and has that mean ε, and the sunlight is AM1.5G. The sphere is far smaller than the wavelength, and a value for a range is a mean over photon energy.", "The 4f electrons of Er are held in the core, so every transition from or to them is missing.", "The lowest plasmon is taken as the first energy at which ε₁ rises through zero with an ε₂ under 2, or under 5 if that zero is sharp. The strongest peak of energy loss can lie far higher. Over 8 eV ε₁ often grazes zero, so the plasmon can be many eV wide, and another zero could have counted. Its energy hasn't been tested against measurement.", "The remaining notes are on the crystal's structure and ground state.", "Er is calculated as trivalent, with its 4f electrons held in the core, so their moment and levels are left out. Its PAW file is pslibrary's, regenerated with an added f projector that was set by agreement with VASP."], "structure": {"cell": {"a": 15.308, "b": 4.186, "c": 6.954, "beta": 108.71}, "sites": [["Er", "4i", 0.3443, 0, 0.062], ["Er", "4i", 0.407, 0, 0.6071], ["Ni", "4i", 0.2162, 0, 0.6474], ["In", "2a", 0, 0, 0], ["Ge", "4i", 0.0648, 0, 0.6629], ["Ge", "4i", 0.2039, 0, 0.2725]], "relaxed_in": "r²SCAN", "starting_structure": "a measured one from the Crystallography Open Database"}, "values": {"unscreened_plasma_energy_of_free_electrons_eV": 2.56, "least_unscreened_plasma_energy_over_polarisations_eV": 2.13, "polarisation_of_plasmon_and_onset": "in the direction in which the crystal conducts best", "lowest_plasmon_eV": 15.47, "interband_onset_eV": null, "reflectance_percent": {"450 nm": 47, "550 nm": 51, "633 nm": 51, "650 nm": 51}, "permittivity_at_633_nm": {"ε1": 6.0, "ε2": 21}, "interband_ε2": {"0.5 eV": 36, "0.75 eV": 23, "1 eV": 24, "1.25 eV": 25, "1.5 eV": 22, "2 eV": 21, "3 eV": 15, "5 eV": 9.4}, "colour_CIELAB": {"L*": 76, "a*": -1, "b*": 3, "C*": 3}, "sunlight_absorbed_by_an_opaque_piece_percent": 49, "daylight_through_a_10_nm_film_percent": 23, "width_of_hyperbolic_range_eV": 0.0, "absorption_of_a_small_sphere_in_water_um2_per_um3": {"400 to 700 nm": 13, "700 to 1350 nm": 4.9}, "mean_interband_ε2_from_800_to_2500_nm": 25}, "ground_state": {"method": "r²SCAN", "program": "our DFT code", "energy_above_hull_meV_per_atom": 0, "magnetic_order_without_4f_moments": "none"}, "notes_on_the_results": {"notes": ["The free electrons' plasma energy is 2.56 eV (3.0 along b, 2.5 at 40° from a and 2.1 at 21° from c). The plasmon is given for light polarised in the direction in which the crystal conducts best. That polarisation's ε₁ first rises through zero at 0.79 eV, but with an ε₂ of 25 that is too damped to count as a plasmon. The lowest zero that is sharp, or has little loss, is the plasmon at 15.47 eV.", "For light polarised in the direction in which the crystal conducts best, the ε₂ of the transitions between bands is already over 1 at 0.3 eV, the lowest energy that is looked at, so no onset is given. A clear window, in which it stays under 1 just above the plasmon, is looked for only where the plasmon lies under 5 eV.", "At 633 nm, depending on the polarisation, the reflectance runs from 45 to 54%, a contrast of 9 points.", "The absorption of a small sphere of it in water has no strong, clear peak between 0.5 and 5 eV, but rises to 55 μm² per μm³ by 5 eV. The sphere's plasmon needs ε₁ near −3.5 and a small ε₂.", "From 2.79 eV to 5.40 eV, ε₁ is negative for one polarisation and positive for another, and that is the widest of several such stretches. But to count as hyperbolic it has to be larger in size than ε₂ in both, and no such range is 0.05 eV wide. Within that stretch it comes nearest at 4.36 eV, where ε is −2.3 + 11i at 36° from a and 2.0 + 9.9i along b."]}, "run_times": {"this_property": ["Our DFT code, r²SCAN single point with independent-particle optics (11 atoms, 336 k-points, 92 empty bands): 39 min on 16 vCPUs (AMD EPYC)."]}}